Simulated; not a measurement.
{"formula": "Nb2O5", "space_group": "C2/m", "property": "point defect", "of": {"defect": "O vacancy", "site": ["O", "4i", 0.1487, 0, 0.512]}, "method": {"name": "HSE06 supercell at one k-point, with the atoms relaxed from where r²SCAN left them after a search in PBEsol, and corrected for its size, with r²SCAN's changes of energy in a larger supercell of 140 atoms", "program": "VASP 6.6.1, with our DFT code for the band gap and the permittivities, and pydefect 0.10.1 for the correction", "known_error": "Seven anion vacancies' levels were 0.5 eV from measured ones on average; those tests had no larger supercell and no relaxation in the hybrid."}, "notes": ["An element's sites are numbered in the order in which the structure lists them.", "In such a compound of Nb, HSE06's gap may be too wide as well as too narrow, and the levels' depths err with it.", "The remaining notes are on the crystal's structure and ground state.", "The gap in r²SCAN is typically 20 to 30% too narrow, by our tests."], "caution": "Some of these results are doubtful; see the notes after them.", "values": {"host_band_gap_eV": 3.81, "stable_charges": [2, 1, 0], "further_charges_may_be_stable": true, "transition_levels": [{"charges": "+2/+1", "above_valence_band_eV": 3.42, "below_conduction_band_eV": 0.39}, {"charges": "+1/0", "above_valence_band_eV": null, "below_conduction_band_eV": null}], "capture_of_a_carrier": {"charge_before": 1, "captures": "hole", "zero_phonon_line_eV": 3.42, "relaxation_energy_eV": 0.52, "mean_phonon_energy_meV": 97, "huang_rhys_factor": 5.3, "classical_barrier_to_nonradiative_capture_eV": 4.07, "emission_peak_if_radiative_eV": 2.9, "emission_width_at_300_K_eV": 0.54}}, "structure": {"cell": {"a": 12.895, "b": 3.824, "c": 3.983, "beta": 90.7}, "sites": [["Nb", "4i", 0.1463, 0, 0.0664], ["O", "2a", 0, 0, 0], ["O", "4i", 0.1487, 0, 0.512], ["O", "4i", 0.3152, 0, 0.996]], "relaxed_in": "r²SCAN", "starting_structure": "a calculated one from the Materials Project"}, "ground_state": {"method": "r²SCAN", "program": "our DFT code", "energy_above_hull_meV_per_atom": 8, "magnetic_order": "none"}, "notes_on_the_results": {"notes": ["Charges from +2 to 0 were calculated, in a supercell of 63 atoms whose images lie 9.5 Å apart. There, at one mean-value k-point, away from Γ, VASP relaxed 19 defect structures with PBEsol, and then, with r²SCAN, the best at each charge that the defect held. A relaxation stops, often at its first step in the second functional, once it is predicted to gain under 4 meV more in the first or 8 meV in the second, and that gain is counted. One that runs out of steps may have up to 50 meV left. The size correction (after Kumagai and Oba) uses a static permittivity of 12 to 27 by axis. Each of three sites of O had its own search through the charges. The numbers here are for the site O2, on which the defect costs least in r²SCAN, to within 0.1 eV, in mid-gap.", "VASP then relaxed the perfect cell and two of the defect's structures in HSE06, on the same lattice. The perfect cell's atoms moved by up to 0.03 Å, which gained 0.10 eV, and the defect's structures were given the same moves beforehand. The valence-band top is the perfect cell's highest level, moved by r²SCAN's step from its k-point to the true top. The gap of 3.81 eV is HSE06's by our DFT code on r²SCAN's structure, plus the 0.09 eV by which relaxing widened it at the cell's k-point.", "With r²SCAN, VASP also relaxed the states that are stable or nearly so in a larger supercell, of 140 atoms whose images lie 12.9 Å apart, and corrected them likewise. That changed their energies by +0.05 eV at +2 and +0.03 eV at +1. HSE06 wasn't run in that cell, and its energies at those charges are given the same changes.", "As the Fermi level rises through the gap, the defect's charge goes from +2 to +1, then 0. (+2/+1) lies 3.42 eV above the valence-band top and 0.39 eV below the conduction-band bottom. (+1/0) isn't settled: at a charge of 0, a further electron may well be held like the one before it, but this method can't show by how much. It isn't known whether the defect can turn negative.", "Counting from the valence-band top, the study from r²SCAN's energies, in HSE06's gap of 3.72 eV on r²SCAN's structure, has (+2/+1) at 3.33 eV; (+1/0) not settled. That study's energy at a charge of +1 isn't plain r²SCAN's, whose self-interaction tends to spread a carrier. The trapped electron's energy is taken from its orbital, as calculated in the same structure without that carrier.", "At a charge of +2, its nearest Nb (at first 1.76 Å away) moves about 0.45 Å outwards. At a charge of +1, with one unpaired electron and 49% of the atoms' spin on one Nb, its nearest Nb (at first 1.76 Å away) moves about 0.45 Å outwards.", "The defect's own relaxation in HSE06 gained 0.04 eV at +2 and 0.08 eV at +1. With self-interaction taken out, the study in r²SCAN traps an electron 0.39 eV from the conduction-band bottom, at a charge of +1. Methods can differ by half an eV or more on such a carrier, even on one structure.", "At a charge of +1 the defect can capture a hole from the valence-band top, which frees 3.42 eV. The atoms then move, by 1.0 amu^½ Å in mass-weighted distance, and give 0.52 eV to phonons, so the emission peaks at 2.90 eV. Of that relaxation, 0.27 eV is the correction for the cell's size, mostly for the ions' polarisation beyond it. The motion and its forces are only those within the cell. By the forces that set off that motion, the phonons' mean energy is 97 meV, and so the Huang–Rhys factor is 5.3. That makes the band 0.53 eV wide at half its height in the cold, and 0.54 eV at 300 K. The two states' parabolas cross 4.1 eV up, which is the classical barrier to capture without light. Any error in HSE06's gap passes into these energies. Stiff modes rule the phonons' mean energy, so the Huang–Rhys factor is a lower bound. In our one test, HSE06 put the emission of C in GaN 0.6 eV too low.", "The levels on the other sites are only for information, and are from r²SCAN's energies in the first supercell, counted from HSE06's valence-band top. On O1 it costs 1.22 eV more in mid-gap, and has (+2/+1) at 3.13 eV; (+1/0) not settled. On O3 it costs 1.90 eV more in mid-gap, and has (+2/+1) at 2.77 eV; (+1/0) at 2.94 eV. So a lower state on another site may have been missed.", "The remaining notes are on the crystal's structure and ground state.", "The crystal lies 8 meV per atom above another structure of this formula, a measured one (COD 1528678) in space group C2/c."]}, "run_times": {"this_property": ["Our DFT code, r²SCAN single point (7 atoms, 100 k-points): 2 s on 4 vCPUs (AMD EPYC 9R45).", "Our DFT code, HSE06 single point with band energies (7 atoms, 100 k-points, bands at 3 k-points): 19 s on 16 vCPUs (AMD EPYC).", "Our DFT code, r²SCAN single point with band energies (7 atoms, 192 k-points, bands at 4 k-points): 5 s on 4 vCPUs (Intel Xeon Platinum 8488C).", "Our DFT code, r²SCAN DFPT Γ-point phonons, permittivity and Born charges with their ground state (7 atoms, 100 k-points, further k-points of its own for the field's response): 43 s on 4 vCPUs (Intel Xeon 6975P-C).", "pydefect, finite-size charge corrections, 29 runs: 2 to 6 s each on 4 vCPUs (AMD EPYC), summing to 77 s.", "Its runs, timed or not, include those on the perfect crystal, and the semilocal search for the defect's structures."]}}